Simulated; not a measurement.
{"formula": "Mg5Al2Sb6", "space_group": "Pbam", "property": "Mössbauer parameters", "of": {"nucleus": "121Sb"}, "method": {"name": "r²SCAN+rVV10", "program": "dft", "known_error": "In our tests its isomer shifts missed 16 measured ones by 0.5 mm/s on average, and its quadrupole couplings missed 83 measured ones of various elements, three of them Sb's, by 10% in the median."}, "notes": ["The parameters are for atoms at rest. Velocities are for the γ ray of 37.13 keV. The coupling is eQVzz, for the ground level's tabulated quadrupole moment Q of −543 mb (Stone, IAEA, INDC(NDS)-0833, 2021). A site's number counts its element's sites in the structure's order.", "The isomer shift is against InSb, from the density at the nucleus by a straight line that is fitted to the measured shifts of 16 sites. In our tests that line put InSb itself at +0.47 mm/s, and not at zero. How well it ranks similar crystals hasn't been tested.", "Spin–orbit coupling is left out, which can move the gradients at and beside Sb. In our tests it moved some heavy elements' by next to nothing, and Bi's in Bi₂Se₃ by over half.", "Where the asymmetry is near 1, the signs and Vzz's axis say little."], "values": {"sites": {"Sb1": {"isomer_shift_mm_per_s": 1.22, "quadrupole_coupling_mm_per_s": 2.79, "Vzz_1e21_V_per_m2": -6.36, "asymmetry": 0.81, "Vzz_axis": "at 88° to its shortest bond (to Al)"}, "Sb2": {"isomer_shift_mm_per_s": 0.11, "quadrupole_coupling_mm_per_s": -15.07, "Vzz_1e21_V_per_m2": 34.4, "asymmetry": 0.3, "Vzz_axis": "towards a neighbouring Sb"}, "Sb3": {"isomer_shift_mm_per_s": 0.77, "quadrupole_coupling_mm_per_s": -2.98, "Vzz_1e21_V_per_m2": 6.79, "asymmetry": 0.65, "Vzz_axis": "towards a neighbouring Al"}}, "mean_isomer_shift_mm_per_s": 0.7}, "structure": {"cell": {"a": 11.559, "b": 13.298, "c": 4.333}, "sites": [["Mg", "2a", 0, 0, 0], ["Mg", "4g", 0.1171, 0.2475, 0], ["Mg", "4g", 0.2118, 0.4822, 0], ["Al", "4h", 0.1359, 0.7011, 0.5], ["Sb", "4g", 0.1315, 0.8165, 0], ["Sb", "4h", 0.0619, 0.4072, 0.5], ["Sb", "4h", 0.1644, 0.0971, 0.5]], "relaxed_in": "r²SCAN+rVV10", "starting_structure": "a guess, made by putting other elements into another crystal's structure, and relaxing or resizing it with learned potentials"}, "ground_state": {"method": "r²SCAN+rVV10", "program": "dft", "energy_above_hull_meV_per_atom": 83, "magnetic_order": "none"}, "notes_on_the_results": {"notes": ["By Löwdin's projections, Sb1's valence shell holds 1.61 s and 4.29 p electrons, of which the p orbital along the axis of Vzz holds 1.61 electrons, and the two across it 1.34 each on average; Sb2's valence shell holds 1.71 s and 4.07 p electrons, of which the p orbital along the axis of Vzz holds 1.07 electrons, and the two across it 1.50 each on average; Sb3's valence shell holds 1.74 s and 4.52 p electrons, of which the p orbital along the axis of Vzz holds 1.36 electrons, and the two across it 1.58 each on average. These counts move charge from anions to cations, so they compare only between sites with like neighbours, and to about 0.03 electron. In our tests such counts followed large changes of a gradient, but not always those of about 10%. In a few test crystals an s electron was worth about −19 mm/s of shift, and a p electron +1."]}, "run_times": {"this_property": ["r²SCAN+rVV10 single point with electric field gradients, 2 runs (26 atoms): 35 s (162 k-points) and 37 s (84 k-points) on 16 vCPUs (Intel Xeon).", "r²SCAN+rVV10 single point (26 atoms, 144 k-points): 46 s on 16 vCPUs (Intel Xeon).", "Together these used 31 vCPU-minutes."]}}